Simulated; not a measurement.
{"formula": "Na3PaNp2S6", "space_group": "C2/m", "property": "band gap", "method": {"name": "HSE06, without phonons or spin–orbit coupling", "program": "dft", "known_error": "In our tests HSE06 left no gap in two magnets that are measured to have one of about 1 eV or more."}, "notes": ["The calculation keeps the crystal's symmetry, so it could miss a gap that needs orbitals or charges to order, or atoms to pair.", "The remaining notes are on the crystal's structure and ground state.", "Few compounds of Pa have been made, so a missing competing phase is likelier than usual.", "A partly filled 5f shell has several states in r²SCAN, and a calculation can end in one that is up to 0.1 eV per atom above the lowest, with another gap and another ranking of the magnetic orders.", "The ground state's moments on protactinium and neptunium are the spins alone, without the orbital moments that spin–orbit coupling brings. The real moments on protactinium and neptunium, and their order, may be quite different, or they may vanish.", "r²SCAN puts the filled 5f levels of protactinium and neptunium too high and the empty ones too low, which can close a gap, and then makes its magnetic order unreliable.", "r²SCAN can give a metal moments that are too large, or that the real one lacks, and can choose the wrong order."], "values": {"band_gap_eV": 0.0}, "structure": {"cell": {"a": 7.017, "b": 12.136, "c": 7.071, "beta": 109.12}, "sites": [["Na", "2a", 0, 0, 0], ["Na", "4g", 0, 0.3328, 0], ["Pa", "2d", 0, 0.5, 0.5], ["Np", "4h", 0, 0.1682, 0.5], ["S", "4i", 0.2512, 0, 0.7336], ["S", "8j", 0.2436, 0.3369, 0.7363]], "relaxed_in": "r²SCAN", "starting_structure": "a calculated one from the Alexandria database"}, "ground_state": {"method": "r²SCAN", "program": "dft", "energy_above_hull_meV_per_atom": 22, "band_gap_eV": 0.0, "band_gap_with_spin_orbit_eV": 0.0, "magnetic_order": "ferromagnetic"}, "notes_on_the_results": {"notes": ["It isn't counted as a half-metal in HSE06: the minority spin has a gap of 3.86 eV, but the Fermi level lies at or beyond its upper edge."]}, "run_times": {"this_property": ["HSE06 single point with band energies (12 atoms, 63 k-points, bands at 13 k-points, spin-polarised): 43 min on 16 vCPUs (Intel Xeon).", "HSE06 single point with band energies (12 atoms, 63 k-points, bands at 13 k-points, spin-polarised): 10 min on 32 vCPUs (Intel Xeon).", "PBEsol+U single point, 3 runs (12 atoms, 8 k-points, spin-polarised): 12 s to 2.8 min each on 4 vCPUs, summing to 3.8 min.", "PBEsol+U search for the lowest filling of the orbitals (12 atoms, 8 k-points, spin-polarised, light settings): 2.6 min on 4 vCPUs (Intel Xeon).", "HSE06 single point with band energies, with its SCF unconverged, 4 runs (12 atoms, 63 k-points, bands at 13 k-points, spin-polarised): 1.9 to 4.5 min each on 32 vCPUs, summing to 11 min.", "Together these used 23 vCPU-hours."]}}